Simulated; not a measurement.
{"material": "amorphous SiO₂/largely crystalline HfO₂ with an oxide layer of 50% Pr and 50% Ti, at 3.6×10¹⁴ cations/cm²", "family": "thinner and thicker dipole layers between amorphous silica and largely crystalline hafnia", "design": {"dopant": "Pr", "codopant": "Ti", "share": 50, "cations": 4}, "added_cations_1e14_per_cm2": {"Pr": 1.81, "Ti": 1.81}, "method": "Learned potentials made this structure. NEP89 quenched the two films, and PET-MAD relaxed them, and then, with every mass set to 25 u, melted the middle of the stack at 5000 K, held it at 3200 K for 4.5 ps, cooled it to 1400 K in 9 ps and then to 100 K, and relaxed it. r²SCAN in our DFT code at 500 eV (PAW, Γ point, dipole correction) then relaxed it for up to 12 steps, towards 0.12 eV/Å. Atoms tagged 0 stayed where the potentials put them, and those tagged 2 moved as one body. The undoped stacks' and crystalline oxides' values were calculated beforehand in our DFT code, with the same PAW files. A threshold shift is the vacuum step of a blank, which is the same stack with a layer of HfO₂, less this stack's. The learned potential is poor for open 4f shells, so it melted La in place of Pr, and only the DFT relaxation tells the two apart. There Pr is trivalent, with its 4f electrons held in the core, so their levels are left out of the gap. The blank's layer has as many cations as this one. What HSE06 adds to the blank is taken from a blank with eight. No cell was tested for whether bonds still join the silica to the hafnia.", "check_against_measurements": "At this dose the method failed its check. With La, Al and Y, mean shifts from the blank were 0.165 V off, where predicting no shift gives 0.166, though the three came out in the measured order. From the stack with no layer, which wasn't the check's zero, they were 0.05 V off. The measured values were interpolated or scaled from other doses, and the other elements and quantities are unchecked at this one. No measured shift was compared for Pr. Measured with Ti alone, in other stacks: about +0.25 V for 1 nm of its oxide (Maeng et al., Applied Physics Letters 96, 082905, 2010).", "limits": "There is no silicon channel, gate metal or fixed charge, and the layer was put at the interface by hand. The potentials have no explicit long-range electrostatics. PET-MAD's energies favour large dipoles more than r²SCAN's do, so it probably exaggerates differences between layers. The slab's free faces can set its gap. The melt's height is fixed by an assumed volume for each oxide, which the added thickness mostly repeats.", "note": "This is one small glass. Its step scatters from glass to glass by 0.6 to 1.2 V, depending on the layer, so only the mean of many is a prediction. A state's shares are as our DFT code divides it among the atoms, and another division would give other shares.", "caution": "Some of these results are doubtful; see the notes after them.", "zero_of_the_shifts": "The blank only adds HfO₂ to HfO₂, which should shift nothing, yet its vacuum step lies 0.21 ± 0.05 V from that of the stack with no layer, for an unknown cause. So the zero of these shifts is unsure by about that much, and those from the blank were mostly more negative than the measured ones.", "threshold_shift_of_all_cells_V": {"mean": -0.266, "standard_error": 0.067, "cells": 128, "mean_from_the_stack_with_no_layer": -0.053}, "r2SCAN": {"vacuum_step_hafnia_less_silica_eV": -0.559, "slab_gap_eV": 3.719, "highest_filled_state_shares": {"O": 0.95, "Si": 0.0, "Hf": 0.04, "Ti": 0.0, "Pr": 0.01}, "lowest_empty_state_shares": {"O": 0.24, "Si": 0.01, "Hf": 0.11, "Ti": 0.64, "Pr": 0.0}, "threshold_shift_V": -0.119, "largest_force_left_eV_per_angstrom": 0.1, "dopants": {"Pr": {"effective_coordination_number": 4.21, "oxygen_bond_angstrom": 2.367, "share_of_its_oxygens_on_Si": 0.62, "share_of_its_oxygens_on_Hf": 0.62}, "Ti": {"effective_coordination_number": 3.96, "oxygen_bond_angstrom": 1.85, "share_of_its_oxygens_on_Si": 0.22, "share_of_its_oxygens_on_Hf": 0.78}}, "Si_O_Si_bridges": 41, "oxygens_on_one_Si": 13, "O_O_bonds": 0}, "structure_from_the_learned_potentials": {"cell_angstrom": [10.5, 10.5, 28.0], "elements": "O Si O Si O O O O O O Si O Si O O O O Si O Si O O O Si O O Si O O O O Si Si Si O O Si O Si O O O O O O O Si Si Si O Si O Si Si O Si O O O O Si O Si Si O O O O O O Si O O Hf O O O O O O O Hf O O Hf O O Hf Hf Hf Hf O O O O O Hf O O O O O Hf O Hf Hf Hf O Hf O Hf Hf O O O Hf O Hf Hf O O O O Hf O O O O O O Hf O O Hf O O Hf O O Hf Hf O O O Ti O Pr Pr O O O O O O Ti", "tags": "10001100010110110101101110011001111100011100111000100111100001000000010011211212221112221112221121211221212112211211211221221222211222112112221111111111111", "positions_angstrom": [[0.059, 4.797, 11.98], [8.499, 0.38, 6.524], [6.005, 5.307, 8.116], [9.253, 5.872, 7.059], [9.392, 2.922, 13.449], [6.656, 3.595, 10.27], [2.183, 1.842, 8.305], [8.112, 10.235, 7.967], [0.698, 2.908, 6.385], [6.896, 0.625, 10.083], [9.8, 2.844, 7.232], [1.32, 3.188, 10.314], [1.0, 1.835, 9.455], [5.594, 0.103, 7.498], [5.975, 8.887, 9.216], [5.088, 4.723, 14.728], [1.512, 9.627, 7.974], [6.9, 3.344, 16.768], [10.091, 1.973, 8.568], [10.381, 6.935, 9.289], [4.258, 4.27, 9.624], [7.318, 10.379, 5.512], [6.355, 2.517, 15.462], [4.101, 5.398, 10.775], [7.479, 2.241, 17.875], [7.854, 5.862, 6.227], [1.434, 7.113, 6.21], [3.003, 0.12, 15.734], [3.124, 8.686, 9.833], [1.994, 0.681, 5.944], [9.397, 4.352, 7.598], [3.023, 1.112, 14.38], [9.306, 4.444, 12.943], [1.128, 4.676, 10.811], [3.8, 0.398, 13.128], [5.991, 9.497, 13.9], [5.011, 2.874, 6.309], [5.503, 6.865, 6.009], [4.252, 7.87, 6.017], [6.038, 2.852, 12.918], [2.533, 5.415, 11.201], [0.937, 0.642, 10.485], [9.069, 6.907, 8.323], [4.816, 9.271, 5.301], [0.311, 8.133, 10.129], [5.011, 9.146, 11.585], [6.439, 4.037, 11.847], [2.5, 8.381, 8.365], [2.096, 2.129, 6.7], [8.59, 2.023, 6.502], [4.77, 8.413, 10.165], [5.71, 4.23, 5.728], [5.738, 3.947, 8.993], [4.57, 9.433, 13.13], [7.864, 4.683, 12.205], [5.313, 3.159, 14.411], [3.374, 8.49, 13.605], [1.685, 7.072, 7.83], [0.053, 6.23, 6.091], [9.991, 10.393, 6.218], [1.025, 9.971, 6.444], [4.674, 6.807, 10.246], [6.66, 10.376, 8.68], [6.28, 5.552, 6.516], [3.852, 8.416, 7.484], [5.303, 1.534, 5.427], [3.381, 3.003, 6.275], [5.571, 2.79, 7.854], [1.128, 8.597, 5.615], [0.435, 5.486, 9.562], [5.718, 0.02, 5.875], [2.946, 6.941, 5.524], [10.266, 3.741, 18.139], [9.577, 9.027, 14.736], [6.403, 9.279, 20.879], [2.721, 5.591, 16.943], [4.496, 7.67, 15.797], [6.4, 4.032, 20.88], [1.453, 1.24, 14.006], [8.153, 3.706, 22.691], [8.153, 8.958, 22.692], [4.651, 5.146, 21.174], [8.635, 7.734, 18.695], [10.062, 1.274, 16.915], [9.417, 1.982, 18.55], [9.902, 9.28, 20.876], [1.159, 1.264, 22.639], [8.151, 10.395, 21.166], [10.325, 1.964, 14.952], [2.732, 0.346, 18.024], [4.74, 5.724, 16.435], [9.905, 1.306, 20.685], [4.653, 1.264, 22.638], [2.899, 4.033, 20.881], [8.071, 5.29, 19.089], [0.932, 8.405, 14.091], [4.653, 10.394, 21.167], [5.958, 0.071, 16.392], [1.15, 3.704, 22.699], [8.45, 9.28, 16.523], [2.858, 8.74, 17.588], [6.402, 6.556, 20.689], [2.901, 7.81, 22.27], [9.805, 6.429, 16.612], [2.901, 2.557, 22.266], [6.763, 6.901, 18.654], [9.902, 2.56, 22.267], [0.551, 9.217, 16.318], [6.457, 8.674, 15.873], [1.147, 8.957, 22.693], [1.152, 5.145, 21.173], [9.912, 6.032, 18.574], [8.103, 4.251, 16.183], [2.904, 1.31, 20.679], [5.683, 4.175, 17.401], [2.634, 6.936, 18.579], [4.648, 3.704, 22.694], [9.888, 9.225, 18.002], [2.455, 8.628, 15.488], [9.905, 4.029, 20.88], [8.145, 1.267, 22.636], [1.355, 5.304, 19.044], [1.158, 6.517, 22.643], [1.151, 10.396, 21.166], [6.267, 8.739, 18.06], [2.906, 6.56, 20.686], [2.9, 9.284, 20.884], [9.901, 6.556, 20.689], [8.154, 6.516, 22.644], [0.993, 0.002, 18.966], [6.409, 0.235, 18.221], [6.4, 1.307, 20.68], [4.653, 8.954, 22.692], [6.403, 7.808, 22.271], [7.981, 7.698, 14.684], [9.4, 5.516, 14.11], [9.902, 7.812, 22.268], [2.406, 2.332, 17.724], [4.674, 6.401, 18.59], [6.4, 2.559, 22.264], [8.154, 5.146, 21.171], [4.652, 6.513, 22.648], [8.398, 0.07, 19.005], [4.515, 0.23, 18.964], [1.536, 3.879, 17.344], [9.338, 9.328, 12.527], [1.123, 9.431, 11.928], [7.657, 0.2, 12.299], [5.155, 5.025, 11.948], [0.701, 7.7, 18.602], [9.107, 0.452, 14.433], [3.844, 2.473, 14.593], [0.92, 3.539, 15.738], [6.737, 6.572, 16.613], [8.454, 6.0, 15.563]]}, "structure_after_r2SCAN": {"cell_angstrom": [10.5, 10.5, 28.0], "elements": "O Si O Si O O O O O O Si O Si O O O O Si O Si O O O Si O O Si O O O O Si Si Si O O Si O Si O O O O O O O Si Si Si O Si O Si Si O Si O O O O Si O Si Si O O O O O O Si O O Hf O O O O O O O Hf O O Hf O O Hf Hf Hf Hf O O O O O Hf O O O O O Hf O Hf Hf Hf O Hf O Hf Hf O O O Hf O Hf Hf O O O O Hf O O O O O O Hf O O Hf O O Hf O O Hf Hf O O O Ti O Pr Pr O O O O O O Ti", "tags": "10001100010110110101101110011001111100011100111000100111100001000000010011211212221112221112221121211221212112211211211221221222211222112112221111111111111", "positions_angstrom": [[0.108, 4.859, 11.992], [8.499, 0.38, 6.524], [6.005, 5.307, 8.116], [9.253, 5.872, 7.059], [9.307, 3.102, 13.46], [6.658, 3.603, 10.262], [2.183, 1.842, 8.305], [8.112, 10.235, 7.967], [0.698, 2.908, 6.385], [6.877, 0.665, 10.053], [9.8, 2.844, 7.232], [1.327, 3.207, 10.309], [1.004, 1.846, 9.459], [5.594, 0.103, 7.498], [5.994, 8.888, 9.188], [5.057, 4.986, 14.634], [1.512, 9.627, 7.974], [6.802, 3.664, 16.736], [10.091, 1.973, 8.568], [10.394, 6.928, 9.271], [4.258, 4.292, 9.606], [7.318, 10.379, 5.512], [6.235, 2.791, 15.478], [4.105, 5.45, 10.726], [7.402, 2.571, 17.826], [7.854, 5.862, 6.227], [1.434, 7.113, 6.21], [3.014, 0.383, 15.595], [3.113, 8.728, 9.824], [1.994, 0.681, 5.944], [9.397, 4.352, 7.598], [3.025, 1.36, 14.238], [9.296, 4.606, 12.907], [1.143, 4.695, 10.802], [3.888, 0.722, 12.993], [5.973, 9.743, 13.764], [5.011, 2.874, 6.309], [5.503, 6.865, 6.009], [4.252, 7.87, 6.017], [6.067, 3.024, 12.928], [2.542, 5.461, 11.158], [0.943, 0.66, 10.488], [9.069, 6.907, 8.323], [4.816, 9.271, 5.301], [0.365, 8.121, 10.093], [4.988, 9.267, 11.501], [6.47, 4.147, 11.807], [2.5, 8.381, 8.365], [2.096, 2.129, 6.7], [8.59, 2.023, 6.502], [4.764, 8.462, 10.124], [5.71, 4.23, 5.728], [5.738, 3.947, 8.993], [4.549, 9.719, 12.998], [7.897, 4.823, 12.08], [5.263, 3.41, 14.36], [3.269, 8.867, 13.456], [1.685, 7.072, 7.83], [0.053, 6.23, 6.091], [9.991, 10.393, 6.218], [1.025, 9.971, 6.444], [4.657, 6.859, 10.178], [6.66, 10.376, 8.68], [6.28, 5.552, 6.516], [3.852, 8.416, 7.484], [5.303, 1.534, 5.427], [3.381, 3.003, 6.275], [5.571, 2.79, 7.854], [1.128, 8.597, 5.615], [0.426, 5.477, 9.545], [5.718, 0.02, 5.875], [2.946, 6.941, 5.524], [10.186, 4.028, 17.964], [9.58, 9.134, 14.634], [6.319, 9.593, 20.736], [2.635, 5.897, 16.79], [4.431, 7.965, 15.638], [6.317, 4.347, 20.737], [1.452, 1.415, 13.854], [8.07, 4.02, 22.548], [8.069, 9.272, 22.548], [4.567, 5.461, 21.03], [8.558, 8.04, 18.564], [9.941, 1.52, 16.801], [9.354, 2.279, 18.439], [9.818, 9.595, 20.732], [1.076, 1.578, 22.495], [8.068, 10.71, 21.022], [10.316, 2.082, 14.848], [2.658, 0.616, 17.878], [4.656, 6.026, 16.312], [9.821, 1.62, 20.541], [4.57, 1.578, 22.495], [2.815, 4.348, 20.738], [7.998, 5.591, 18.947], [0.913, 8.407, 14.076], [4.569, 10.708, 21.023], [5.961, 0.354, 16.246], [1.066, 4.018, 22.555], [8.416, 9.5, 16.37], [2.808, 9.03, 17.479], [6.318, 6.871, 20.546], [2.818, 8.124, 22.127], [9.709, 6.768, 16.447], [2.817, 2.872, 22.122], [6.689, 7.2, 18.522], [9.818, 2.874, 22.123], [0.536, 9.591, 16.18], [6.419, 8.949, 15.754], [1.064, 9.272, 22.549], [1.068, 5.459, 21.03], [9.828, 6.35, 18.419], [7.991, 4.557, 16.11], [2.82, 1.625, 20.535], [5.587, 4.513, 17.349], [2.547, 7.218, 18.447], [4.564, 4.019, 22.551], [9.824, 9.537, 17.861], [2.423, 8.876, 15.391], [9.821, 4.344, 20.736], [8.061, 1.582, 22.492], [1.258, 5.603, 18.905], [1.074, 6.831, 22.499], [1.067, 10.711, 21.022], [6.206, 9.04, 17.93], [2.823, 6.874, 20.543], [2.816, 9.599, 20.74], [9.818, 6.87, 20.545], [8.07, 6.83, 22.501], [0.913, 0.319, 18.829], [6.335, 0.531, 18.088], [6.316, 1.621, 20.536], [4.569, 9.268, 22.548], [6.319, 8.122, 22.127], [7.882, 7.925, 14.536], [9.332, 5.751, 14.0], [9.818, 8.127, 22.124], [2.306, 2.613, 17.562], [4.584, 6.726, 18.433], [6.316, 2.873, 22.12], [8.07, 5.46, 21.028], [4.568, 6.828, 22.505], [8.325, 0.365, 18.86], [4.436, 0.542, 18.809], [1.442, 4.148, 17.161], [9.394, 9.36, 12.471], [1.146, 9.395, 11.884], [7.678, 0.279, 12.266], [5.186, 5.131, 11.882], [0.625, 8.006, 18.434], [9.119, 0.578, 14.268], [3.772, 2.764, 14.474], [0.845, 3.745, 15.566], [6.652, 6.868, 16.49], [8.348, 6.258, 15.432]]}, "notes_on_the_results": {"known_limit": "Where our DFT code holds a lanthanide's 4f shell in the core, it uses pslibrary's PAW files with an added f projector. That projector was set by agreement with VASP, so a repeat in VASP isn't wholly independent. "}, "run_times": ["melt and quench of 2 cells with the learned potential PET-MAD, 64 runs (155 atoms): 2,982 to 7,378 s each on 4 vCPUs (AMD EPYC, Intel Xeon).", "r²SCAN relaxation in our DFT code, 128 runs (155 atoms): 131 to 1,157 s each on 16 vCPUs (AMD EPYC, Intel Xeon).", "HSE06 single point in our DFT code, 4 runs (155 atoms): 582 to 663 s each on 16 vCPUs (AMD EPYC)."]}